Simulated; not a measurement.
{"formula": "SrPt4ZnSb", "space_group": "R-3", "property": "relaxed structure and formation energy", "method": {"name": "r²SCAN", "program": "our DFT code", "known_error": "On alloys and other crystals with few anions or none in our tests, it missed measured formation enthalpies by 0.05 eV per atom and volumes by 1.5% on average. Its competing phases and elements may have used any of our builds. Put on one zero, their energies agreed within 0.13 meV per atom in nine of ten, but about one magnetic run in fifty ended in another state."}, "notes": ["A learned potential took the relaxation's first steps, and DFT finished it. No distortion of lower symmetry was looked for, except any that an order of spins or orbitals brings, so the crystal may be unstable against one.", "The values with spin–orbit coupling rest on a further run, with no atom moved. All the others leave it out. In our tests on six compounds, our DFT code and VASP differed by 0.01 eV per atom on average in the coupling's effect on the formation energy.", "The hull is built from a list of measured and predicted phases of these elements, in the same method. Most of those were relaxed by a learned potential and then loosely by DFT, which in a few left the potential's cell as it was.", "In our tests the cohesive energies of 22 transition metals missed by 0.4 eV per atom on average, and a compound carries its elements' errors in proportion.", "The states at the Fermi level are averaged over about 0.1 eV.", "A label such as Sr1 counts that element's sites, in the structure's order.", "Our list of phases has no other structure of this formula, so none was compared."], "structure": {"cell": {"a": 5.453, "c": 30.312}, "sites": [["Sr", "3a", 0, 0, 0], ["Sr", "3b", 0, 0, 0.5], ["Pt", "6c", 0, 0, 0.1881], ["Pt", "18f", 0.0006, 0.4556, 0.0689], ["Zn", "6c", 0, 0, 0.3334], ["Sb", "6c", 0, 0, 0.1048]], "relaxed_in": "r²SCAN", "before_relaxation": {"source": "a calculated one, made by putting other elements into a structure from the Materials Project or the Crystallography Open Database and relaxing it with the learned potential PET-OMat", "space_group": "R-3", "cell": {"a": 5.481, "c": 30.708}, "sites": [["Sr", "3a", 0, 0, 0], ["Sr", "3b", 0, 0, 0.5], ["Pt", "6c", 0, 0, 0.1884], ["Pt", "18f", 0.0001, 0.4545, 0.0692], ["Zn", "6c", 0, 0, 0.3337], ["Sb", "6c", 0, 0, 0.1054]]}}, "values": {"formation_energy_eV_per_atom": -0.708, "energy_above_hull_meV_per_atom": 19, "cohesive_energy_eV_per_atom": 4.78, "band_gap_eV": 0.0, "states_at_fermi_level_per_eV_per_atom": 0.21, "unenhanced_sommerfeld_coefficient_mJ_per_K2_per_mol_of_atoms": 0.5, "density_g_per_cm3": 13.47, "volume_Å3_per_atom": 18.59, "magnetic_order": "none", "formation_energy_with_spin_orbit_eV_per_atom": -0.669, "band_gap_with_spin_orbit_eV": 0.0, "states_at_fermi_level_with_spin_orbit_per_eV_per_atom": 0.23, "dimensions_of_bonding": 3, "is_polar": false, "nearest_neighbours_Å": {"Pt–Sb": 2.52, "Pt–Zn": 2.62, "Sr–Zn": 3.15, "Sr–Pt": 3.21}, "neighbours": {"Sr1": "6 Zn at 3.15 Å, 2 Sb at 3.18 Å and 12 Pt (6 at 3.24 and 6 at 3.63 Å)", "Sr2": "12 Pt (6 at 3.21 and 6 at 3.36 Å) and 6 Sb at 3.66 Å", "Pt1": "1 Sb at 2.52 Å, 3 Pt at 2.81 Å and 3 Sr at 3.21 Å", "Pt2": "2 Zn at 2.62 and 2.63 Å, 2 Sb at 2.71 and 3.16 Å, 5 Pt (2 at 2.75, 2 at 2.76 and 1 at 2.81 Å) and 3 Sr (1 at 3.24, 1 at 3.36 and 1 at 3.63 Å) [distorted icosahedron]", "Zn": "6 Pt (3 at 2.62 and 3 at 2.63 Å), 3 Sr at 3.15 Å and 3 Zn at 3.15 Å", "Sb": "10 Pt (4 at 2.52 to 2.71 and 6 at 3.16 to 3.38 Å) and 4 Sr (1 at 3.18 and 3 at 3.66 Å)"}, "lowest_mixture_of_other_formulas": [{"formula": "SrPt3", "space_group": "R-3m", "share_of_atoms": 0.429, "formation_energy_eV_per_atom": -0.782, "structure_is_from": "OQMD"}, {"formula": "PtZn", "space_group": "P4/mmm", "share_of_atoms": 0.286, "formation_energy_eV_per_atom": -0.632, "structure_is_from": "the Materials Project"}, {"formula": "SrPt4Sb6", "space_group": "C2/c", "share_of_atoms": 0.196, "formation_energy_eV_per_atom": -0.691, "structure_is_by_analogy": true}, {"formula": "SrPt2Sb2", "space_group": "P4/nmm", "share_of_atoms": 0.089, "formation_energy_eV_per_atom": -0.847, "structure_is_by_analogy": true}], "energy_above_that_mixture_meV_per_atom": 19}, "notes_on_the_results": {"notes": ["The formation energy is relative to fcc Sr (ferromagnetic in r²SCAN, unlike the real metal; the moments lower that metal by about 8 meV per Sr atom), fcc Pt, hcp Zn and rhombohedral Sb.", "No lower state came from starting with parallel spins.", "It has no gap, as the valence and conduction bands overlap, by at least 0.47 eV.", "With spin–orbit coupling it has no gap, as the valence and conduction bands overlap by at least 0.37 eV. Without it there is none, as they overlap by at least 0.47 eV. The two overlaps come from different k-points, so a change in them needn't all be the coupling's."]}, "run_times": {"relaxation_and_ground_state": ["The learned potential PET-MAD, first guess at the structure, which DFT may not use (14 atoms): 13 s on 4 vCPUs (Intel Xeon).", "Our DFT code, r²SCAN single point, 2 runs (14 atoms): 19 s (49 k-points, spin-polarised) and 19 s (196 k-points, light settings) on 4 vCPUs (Intel Xeon).", "Our DFT code, r²SCAN single point, 3 runs (14 atoms): from 8 s (196 k-points, spin-polarised, light settings) to 13 s (392 k-points) on 16 vCPUs (AMD EPYC), summing to 30 s.", "Our DFT code, r²SCAN relaxation (14 atoms, 196 k-points, 5 steps): 13 s on 16 vCPUs (AMD EPYC).", "Our DFT code, r²SCAN single point with band energies, 4 runs (14 atoms, 196 k-points): from 8 s (bands at 22 k-points) to 30 s (bands at 540 k-points) on 16 vCPUs, summing to 66 s.", "Our DFT code, r²SCAN single point with density of states (14 atoms, 81 k-points, 648-point k-mesh for the density of states): 20 s on 16 vCPUs (AMD EPYC).", "Our DFT code, r²SCAN+SOC single point with density of states (14 atoms, 81 k-points, 648-point k-mesh for the density of states): 38 s on 16 vCPUs (AMD EPYC).", "Our DFT code, r²SCAN+SOC single point with band energies (14 atoms, 81 k-points, bands at 8 k-points): 10 s on 16 vCPUs (AMD EPYC).", "Together these used 51 vCPU-minutes."]}}